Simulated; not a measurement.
{"formula": "La4IrPt", "space_group": "C2/c", "property": "orbital make-up of the electronic states", "method": {"name": "r²SCAN, with Löwdin's projections of the states", "program": "our DFT code", "known_error": "In our tests on 61 crystals, our DFT code and VASP agreed within 0.05 eV on a centre and 1 point on a share nine times in ten, but another choice of orbitals often changes a share by 10 to 60% of itself, and typically moves a centre by 0.1 eV, or by 0.3 for an early metal's d and 0.7 for a metal's p."}, "notes": ["Our DFT code projects the states on free atoms' orbitals, made orthogonal by Löwdin's method, and our own script averages over energy, so counts and shares are approximate.", "A shell's centre is the mean energy of the middle 80% of its filled states, over all its element's atoms, and its marks are the means around their 10% and 90% points. Its count includes its share of the bonds, so a formally empty shell has one too.", "Energies are from the Fermi level, and states are counted down to −12 eV, or −17 for La 5d. A shell may have gaps between its marks, so its centre is a mean and needn't be a level. Weight in a distant band can pull a mark far out, and the centre too.", "Densities of states are of both spins, and are converged to about 5%, except beside narrow peaks and in dips. Those at the Fermi level are averaged over about 0.1 eV, so beside a steep edge they take in its tail.", "The rest of the states lies in shells that aren't named, such as most elements' outer s, or in no orbital, as between the atoms. Most metals' empty p shells aren't projected on, so their neighbours' counts and shares take in part of that weight.", "The d shell of La is wide enough to take in part of the neighbours' states, so its weight in the filled states and at the Fermi level can be too high.", "The f shell of La is empty in the free atom, so its count is mixed in from other states, and its weight in the filled states and at the Fermi level depends much on the projection.", "These states are calculated without spin–orbit coupling, which would split Ir 5d and Pt 5d."], "caution": "The crystal's structure or ground state is in some doubt; see the notes after the results.", "structure": {"cell": {"a": 8.673, "b": 15.168, "c": 7.261, "beta": 126.47}, "sites": [["La", "8f", 0.2279, 0.2132, 0.2284], ["La", "8f", 0.246, 0.0359, 0.7497], ["Ir", "4e", 0, 0.0942, 0.25], ["Pt", "4e", 0, 0.5984, 0.25]], "relaxed_in": "r²SCAN", "starting_structure": "a calculated one from the Alexandria database"}, "values": {"filled_shells": {"La 5d": {"electrons_per_atom": 2.1, "centre_eV": -1.92, "lower_mark_eV": -3.9, "upper_mark_eV": -0.2}, "La 4f": {"electrons_per_atom": 0.2, "centre_eV": -2.28, "lower_mark_eV": -3.8, "upper_mark_eV": -0.2}, "Ir 5d": {"electrons_per_atom": 7.9, "centre_eV": -2.84, "lower_mark_eV": -3.3, "upper_mark_eV": -2.4}, "Pt 5d": {"electrons_per_atom": 8.8, "centre_eV": -3.76, "lower_mark_eV": -4.0, "upper_mark_eV": -3.2}}, "states_at_the_fermi_level_per_eV_per_atom": 1.0, "mean_states_per_eV_per_atom_in_ranges_from_the_fermi_level": {"−1.5 to 0 eV": 0.74, "−0.3 to 0 eV": 1.05, "0 to 0.3 eV": 1.02, "0 to 1.5 eV": 1.18}, "shares_at_the_fermi_level_percent": {"La 5d": 72, "La 4f": 6, "Ir 5d": 3, "Pt 5d": 2, "the rest": 16}, "states_at_the_fermi_level_per_eV_per_atom_of_its_element": {"La 5d": 1.09, "La 4f": 0.097, "Ir 5d": 0.2, "Pt 5d": 0.11}}, "ground_state": {"method": "r²SCAN", "program": "our DFT code", "energy_above_hull_meV_per_atom": 45, "magnetic_order": "none"}, "notes_on_the_results": {"notes": ["Within 1.5 eV of the Fermi level the density of states, per eV and atom and averaged over about 0.1 eV, is highest (1.85) at the upper end of that range. Within 1.5 eV of the Fermi level it is lowest (0.46) at the lower end of that range.", "The remaining notes are on the crystal's structure and ground state.", "Another structure of this formula, one from Alexandria in space group P2/m, lies 25 meV per atom below the crystal."]}, "run_times": {"this_property": ["Our DFT code, r²SCAN single point with density of states (12 atoms, 6×6×6 k-mesh, 11×11×11 k-mesh for the density of states): 3.9 min on 16 vCPUs (Intel Xeon)."]}}